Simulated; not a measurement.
{"material": "Ir(001) on HfO₂(001) (baddeleyite structure)", "family": "metal films on oxides and halides", "design": {"metal": "Ir(001)", "substrate": "HfO2(001)"}, "interface": "Ir(001) on HfO₂(001) (baddeleyite structure)", "metal_structure": "fcc", "model": "A clean film on a clean face, at 0 K. It is strained to a common cell with at least six of its atoms to a layer, and never to a smaller one or a multiple of that, even where the two lattices match, so it usually meets the face at many different sites. The work of adhesion is the work to part them, or twice the metal's surface energy if that is less. The contact angle follows from it by the Young–Dupré equation.", "method": "r²SCAN+rVV10 with PAW at 450 eV, in the DFT code. The learned potential PET-MAD searched for the face's reconstruction and the film's placing, and DFT relaxed the lowest that it found, with the ceramic's lower half held and the film's outer layers rigid. There is no dipole correction. Each material's crystal and surface energy, and an insulator's band edges, were calculated once beforehand, and aren't among this design's timed runs.", "check_against_measurements": {"summary": "The work of adhesion was compared with published wetting, mostly read at second hand (Harding 1970, Ogino 1973, Li 1992, Gladkikh 2015, and others). Nearly all is of liquid drops, whose works were divided by 0.78, the median ratio of the liquids' measured tensions to the calculated surface energies. On 46 pairs, changes were 0.73 J/m² off, against 0.84 for predicting none, but changes of substrate alone were no better than predicting none, and Fe, Co and Ni on silica came out about 1 J/m² too low. So the least change is supported only for a change of metal. A single contact angle, fitted to all pairs, does better, at 0.60. Pairs that reacted in the laboratory were left out, though some are allowed here, such as Ti on MgO. The angle was not scored, and the height and the barrier are unchecked. Three pairs that were found later, on Y₂O₃ and BaTiO₃, were missed by 0.4 to 0.6 J/m², and leave those figures nearly as they are. Only 16 of the listed crystals were compared, so the rest are unchecked, as are films of Sb, Bi and compounds.", "properties": {"work of adhesion": {"bar": "missed, with an error in a change of 0.73 J/m² where at most 0.45 was allowed, and 73% of signs right where 80% were needed", "least_change_taken_as_resolved": "0.8 J/m²"}}, "failed": {"a work of adhesion's change between two substrates": "an error in a change of 0.68 J/m², against a bar of 0.45 and 0.60 for predicting no change"}}, "known_limit": "The work to part is the strained film's, while the metal's surface energy is the unstrained one. The contact angle, the cap on the work of adhesion and any interface energy therefore mix the two, and may be biased where the strain changes the film's area by over 5%, as it does in this cell. The size of that bias wasn't calculated.", "work_of_adhesion_J_per_m2": 2.08, "work_to_part_J_per_m2": 2.08, "work_to_part_before_sides_relax_J_per_m2": 2.67, "work_to_part_by_PET_MAD_J_per_m2": 1.29, "given_back_as_sides_relax_J_per_m2": {"film": 0.13, "ceramic": 0.46}, "contact_angle_degrees": 115, "metal_surface_energy_J_per_m2": 3.55, "ceramic_surface_energy_mean_of_both_faces_J_per_m2": 2.01, "first_layer_above_highest_ceramic_atom_angstrom": 1.49, "first_layer_to_nearest_ceramic_atom": {"Ir–O": {"least_angstrom": 1.93, "mean_angstrom": 2.29, "film_atoms": 13, "film_atoms_near_the_least": 11, "near_means_within_angstrom": 0.35}, "Ir–Hf": {"least_angstrom": 2.63, "mean_angstrom": 2.97, "film_atoms": 13, "film_atoms_near_the_least": 8, "near_means_within_angstrom": 0.35}}, "in_the_top_angstrom_of_a_cell_of_the_bare_face": "2 O and 1 Hf", "area_angstrom2": 105.6, "film_principal_strains": [0.0606, 0.0418], "angle_as_laid_between_film_shortest_in_plane_bond_and_face_shortest_repeat_degrees": 34.2, "k_mesh": [3, 3, 1], "electron_barrier_with_HSE06_edges_eV": 2.27, "ceramic_HSE06_gap_on_its_mesh_eV": 5.71, "barrier_range_over_the_middle_atoms_eV": 0.61, "barrier_definition": "The bulk's HSE06 conduction edge, lined up on the electrostatic potential at the slab's middle atoms, less the slab's r²SCAN+rVV10 Fermi level. The range is the span of those atoms' line-ups. That span is between single sites of a thin, relaxed slab, and isn't the mean's error. In 173 test designs the innermost atoms alone moved the mean by at most about 0.25 eV.", "bulk_HSE06_and_r2SCAN_edges_seconds_on_16_CPUs": 60, "crystals": ["HfO₂ is indexed in P21/c, with a = 5.092 Å, b = 5.184 Å, c = 5.259 Å, β = 99.3°, as DFT relaxed it."], "structure_relaxed_by_PET_MAD": {"cell_angstrom": [[10.185, 0.0, 0.0], [0.0, 10.368, 0.0], [0.0, 0.0, 28.19]], "elements": ["O", "O", "O", "O", "O", "O", "O", "O", "Hf", "Hf", "Hf", "Hf", "Hf", "Hf", "Hf", "Hf", "O", "O", "O", "O", "O", "O", "O", "O", "O", "O", "O", "O", "O", "O", "O", "O", "Hf", "Hf", "Hf", "Hf", "Hf", "Hf", "Hf", "Hf", "O", "O", "O", "O", "O", "O", "O", "O", "O", "O", "O", "O", "O", "O", "O", "O", "Hf", "Hf", "Hf", "Hf", "Hf", "Hf", "Hf", "Hf", "O", "O", "O", "O", "O", "O", "O", "O", "O", "O", "O", "O", "O", "O", "O", "O", "Hf", "Hf", "Hf", "Hf", "Hf", "Hf", "Hf", "Hf", "O", "O", "O", "O", "O", "O", "O", "O", "Ir", "Ir", "Ir", "Ir", "Ir", "Ir", "Ir", "Ir", "Ir", "Ir", "Ir", "Ir", "Ir", "Ir", "Ir", "Ir", "Ir", "Ir", "Ir", "Ir", "Ir", "Ir", "Ir", "Ir", "Ir", "Ir", "Ir", "Ir", "Ir", "Ir", "Ir", "Ir", "Ir", "Ir", "Ir", "Ir", "Ir", "Ir", "Ir", "Ir", "Ir", "Ir", "Ir", "Ir", "Ir", "Ir", "Ir", "Ir", "Ir", "Ir", "Ir", "Ir"], "positions_angstrom": [[1.488, 1.514, 5.5], [1.488, 6.698, 5.5], [6.58, 1.514, 5.5], [6.58, 6.698, 5.5], [3.794, 4.166, 5.854], [3.794, 9.35, 5.854], [8.887, 4.166, 5.854], [8.887, 9.35, 5.854], [0.268, 0.239, 6.414], [0.268, 5.422, 6.414], [5.36, 0.239, 6.414], [5.36, 5.422, 6.414], [2.623, 2.762, 6.657], [2.623, 7.946, 6.657], [7.715, 2.762, 6.657], [7.715, 7.946, 6.657], [4.128, 1.546, 7.155], [4.128, 6.73, 7.155], [9.22, 1.546, 7.155], [9.22, 6.73, 7.155], [1.038, 3.871, 7.583], [1.038, 9.055, 7.583], [6.131, 3.871, 7.583], [6.131, 9.055, 7.583], [1.408, 1.202, 8.057], [1.408, 6.386, 8.057], [6.501, 1.202, 8.057], [6.501, 6.386, 8.057], [3.356, 3.508, 8.587], [3.356, 8.692, 8.587], [8.449, 3.508, 8.587], [8.449, 8.692, 8.587], [5.029, 2.372, 8.974], [5.029, 7.555, 8.974], [10.122, 2.372, 8.974], [10.122, 7.555, 8.974], [2.172, 4.947, 9.362], [2.172, 10.131, 9.362], [7.265, 4.947, 9.362], [7.265, 10.131, 9.362], [3.828, 0.927, 9.732], [3.828, 6.111, 9.732], [8.92, 0.927, 9.732], [8.92, 6.111, 9.732], [0.587, 3.844, 10.377], [0.587, 9.028, 10.377], [5.68, 3.844, 10.377], [5.68, 9.028, 10.377], [1.048, 1.32, 10.722], [1.05, 6.5, 10.708], [6.16, 1.327, 10.683], [6.168, 6.497, 10.672], [2.937, 4.228, 11.257], [2.937, 9.42, 11.226], [8.049, 4.221, 11.218], [8.054, 9.408, 11.204], [4.578, 0.228, 11.592], [4.591, 5.396, 11.596], [9.661, 0.232, 11.636], [9.691, 5.379, 11.617], [1.724, 2.807, 12.038], [1.701, 8.024, 12.013], [6.822, 2.819, 12.01], [6.846, 7.987, 11.973], [3.36, 1.611, 12.457], [3.368, 6.822, 12.376], [8.47, 1.634, 12.5], [8.518, 6.805, 12.462], [0.244, 3.955, 13.003], [0.21, 9.166, 12.994], [5.285, 3.938, 12.973], [5.344, 9.132, 12.872], [0.646, 1.346, 13.476], [0.7, 6.518, 13.475], [5.729, 1.336, 13.338], [5.736, 6.496, 13.32], [2.554, 3.514, 13.934], [2.577, 8.783, 13.831], [7.721, 3.696, 13.802], [7.788, 8.878, 13.764], [4.166, 2.398, 14.31], [4.135, 7.597, 14.181], [9.259, 2.503, 14.367], [9.283, 7.633, 14.289], [1.458, 5.006, 14.693], [1.46, 10.253, 14.675], [6.491, 5.013, 14.565], [6.527, 10.198, 14.468], [3.291, 0.699, 15.062], [3.293, 6.005, 15.071], [7.995, 1.069, 15.112], [7.92, 6.399, 15.111], [5.373, 3.561, 15.541], [5.317, 8.823, 15.271], [-0.286, 4.17, 15.545], [0.415, 8.697, 15.565], [16.585, 4.788, 17.236], [10.407, 5.597, 17.104], [7.978, 7.087, 17.086], [14.188, 6.382, 17.052], [11.883, 7.941, 17.126], [9.492, 9.531, 17.148], [7.205, 11.147, 17.049], [15.792, 8.756, 17.208], [13.392, 10.405, 17.078], [11.06, 11.892, 17.138], [8.78, 3.098, 17.155], [14.964, 12.705, 17.132], [12.63, 3.965, 17.239], [6.88, 2.722, 18.91], [10.715, 3.537, 18.97], [8.321, 5.133, 18.94], [14.584, 4.404, 18.957], [12.235, 6.014, 18.933], [9.877, 7.457, 18.916], [7.59, 9.083, 18.889], [16.094, 6.768, 18.909], [13.783, 8.398, 18.886], [11.526, 9.958, 18.946], [9.176, 11.477, 18.934], [15.469, 10.807, 18.895], [13.088, 12.336, 18.93], [16.577, 4.758, 20.773], [10.31, 5.556, 20.773], [7.959, 7.151, 20.773], [14.227, 6.353, 20.773], [11.876, 7.948, 20.773], [9.526, 9.544, 20.773], [7.176, 11.138, 20.773], [15.794, 8.746, 20.773], [13.443, 10.341, 20.773], [11.093, 11.936, 20.773], [8.743, 3.163, 20.773], [15.01, 12.734, 20.773], [12.66, 3.961, 20.773], [6.784, 2.765, 22.69], [10.701, 3.562, 22.69], [8.351, 5.157, 22.69], [14.618, 4.36, 22.69], [12.268, 5.955, 22.69], [9.918, 7.55, 22.69], [7.568, 9.145, 22.69], [16.185, 6.752, 22.69], [13.835, 8.347, 22.69], [11.485, 9.942, 22.69], [9.134, 11.537, 22.69], [15.402, 10.74, 22.69], [13.052, 12.335, 22.69]]}, "structure_relaxed_by_DFT": {"cell_angstrom": [[10.185, 0.0, 0.0], [0.0, 10.368, 0.0], [0.0, 0.0, 28.19]], "elements": ["O", "O", "O", "O", "O", "O", "O", "O", "Hf", "Hf", "Hf", "Hf", "Hf", "Hf", "Hf", "Hf", "O", "O", "O", "O", "O", "O", "O", "O", "O", "O", "O", "O", "O", "O", "O", "O", "Hf", "Hf", "Hf", "Hf", "Hf", "Hf", "Hf", "Hf", "O", "O", "O", "O", "O", "O", "O", "O", "O", "O", "O", "O", "O", "O", "O", "O", "Hf", "Hf", "Hf", "Hf", "Hf", "Hf", "Hf", "Hf", "O", "O", "O", "O", "O", "O", "O", "O", "O", "O", "O", "O", "O", "O", "O", "O", "Hf", "Hf", "Hf", "Hf", "Hf", "Hf", "Hf", "Hf", "O", "O", "O", "O", "O", "O", "O", "O", "Ir", "Ir", "Ir", "Ir", "Ir", "Ir", "Ir", "Ir", "Ir", "Ir", "Ir", "Ir", "Ir", "Ir", "Ir", "Ir", "Ir", "Ir", "Ir", "Ir", "Ir", "Ir", "Ir", "Ir", "Ir", "Ir", "Ir", "Ir", "Ir", "Ir", "Ir", "Ir", "Ir", "Ir", "Ir", "Ir", "Ir", "Ir", "Ir", "Ir", "Ir", "Ir", "Ir", "Ir", "Ir", "Ir", "Ir", "Ir", "Ir", "Ir", "Ir", "Ir"], "positions_angstrom": [[1.488, 1.514, 5.5], [1.488, 6.698, 5.5], [6.58, 1.514, 5.5], [6.58, 6.698, 5.5], [3.794, 4.166, 5.854], [3.794, 9.35, 5.854], [8.887, 4.166, 5.854], [8.887, 9.35, 5.854], [0.268, 0.239, 6.414], [0.268, 5.422, 6.414], [5.36, 0.239, 6.414], [5.36, 5.422, 6.414], [2.623, 2.762, 6.657], [2.623, 7.946, 6.657], [7.715, 2.762, 6.657], [7.715, 7.946, 6.657], [4.128, 1.546, 7.155], [4.128, 6.73, 7.155], [9.22, 1.546, 7.155], [9.22, 6.73, 7.155], [1.038, 3.871, 7.583], [1.038, 9.055, 7.583], [6.131, 3.871, 7.583], [6.131, 9.055, 7.583], [1.408, 1.202, 8.057], [1.408, 6.386, 8.057], [6.501, 1.202, 8.057], [6.501, 6.386, 8.057], [3.356, 3.508, 8.587], [3.356, 8.692, 8.587], [8.449, 3.508, 8.587], [8.449, 8.692, 8.587], [5.029, 2.372, 8.974], [5.029, 7.555, 8.974], [10.122, 2.372, 8.974], [10.122, 7.555, 8.974], [2.172, 4.947, 9.362], [2.172, 10.131, 9.362], [7.265, 4.947, 9.362], [7.265, 10.131, 9.362], [3.828, 0.927, 9.732], [3.828, 6.111, 9.732], [8.92, 0.927, 9.732], [8.92, 6.111, 9.732], [0.587, 3.844, 10.377], [0.587, 9.028, 10.377], [5.68, 3.844, 10.377], [5.68, 9.028, 10.377], [1.05, 1.32, 10.694], [1.049, 6.502, 10.689], [6.16, 1.328, 10.662], [6.168, 6.503, 10.652], [2.936, 4.246, 11.247], [2.929, 9.438, 11.223], [8.046, 4.237, 11.209], [8.053, 9.42, 11.193], [4.575, 0.241, 11.6], [4.59, 5.415, 11.601], [9.664, 0.241, 11.639], [9.689, 5.395, 11.627], [1.734, 2.807, 12.032], [1.7, 8.026, 12.018], [6.828, 2.82, 12.012], [6.846, 7.997, 11.984], [3.375, 1.638, 12.42], [3.372, 6.848, 12.338], [8.477, 1.646, 12.453], [8.521, 6.829, 12.429], [0.252, 3.971, 12.99], [0.202, 9.182, 12.992], [5.282, 3.958, 12.966], [5.338, 9.158, 12.861], [0.656, 1.358, 13.423], [0.693, 6.528, 13.444], [5.742, 1.366, 13.31], [5.73, 6.52, 13.283], [2.557, 3.504, 13.899], [2.562, 8.765, 13.812], [7.727, 3.688, 13.769], [7.783, 8.894, 13.745], [4.191, 2.439, 14.312], [4.119, 7.598, 14.186], [9.277, 2.516, 14.359], [9.3, 7.676, 14.296], [1.459, 4.997, 14.648], [1.487, 10.284, 14.645], [6.509, 5.028, 14.512], [6.516, 10.214, 14.446], [3.352, 0.665, 14.946], [3.297, 5.949, 14.964], [8.001, 1.08, 15.042], [7.927, 6.409, 15.015], [5.422, 3.599, 15.556], [5.334, 8.806, 15.232], [-0.342, 4.208, 15.512], [0.471, 8.71, 15.556], [16.587, 4.797, 17.132], [10.419, 5.61, 17.026], [7.989, 7.087, 16.98], [14.19, 6.361, 16.967], [11.918, 7.887, 17.034], [9.45, 9.545, 17.03], [7.192, 11.108, 16.987], [15.774, 8.726, 17.142], [13.375, 10.372, 16.979], [11.045, 11.874, 17.045], [8.756, 3.082, 17.077], [14.933, 12.644, 17.066], [12.622, 3.927, 17.167], [6.822, 2.721, 18.814], [10.694, 3.511, 18.856], [8.32, 5.122, 18.825], [14.592, 4.371, 18.847], [12.246, 5.968, 18.829], [9.862, 7.475, 18.811], [7.596, 9.056, 18.79], [16.097, 6.73, 18.812], [13.782, 8.373, 18.795], [11.504, 9.927, 18.829], [9.168, 11.485, 18.821], [15.462, 10.767, 18.802], [13.042, 12.283, 18.819], [16.566, 4.734, 20.665], [10.299, 5.531, 20.665], [7.948, 7.126, 20.665], [14.216, 6.329, 20.665], [11.866, 7.924, 20.665], [9.515, 9.519, 20.665], [7.165, 11.114, 20.665], [15.783, 8.721, 20.665], [13.432, 10.316, 20.665], [11.082, 11.912, 20.665], [8.732, 3.139, 20.665], [14.999, 12.709, 20.665], [12.649, 3.936, 20.665], [6.773, 2.74, 22.582], [10.69, 3.538, 22.582], [8.34, 5.133, 22.582], [14.608, 4.335, 22.582], [12.257, 5.93, 22.582], [9.907, 7.525, 22.582], [7.557, 9.12, 22.582], [16.174, 6.728, 22.582], [13.824, 8.323, 22.582], [11.474, 9.918, 22.582], [9.124, 11.513, 22.582], [15.391, 10.715, 22.582], [13.041, 12.31, 22.582]]}, "run_times": ["search of a film's placings with PET-MAD (148 atoms): 166 s on 16 vCPUs (AMD EPYC).", "r²SCAN+rVV10 relaxation of a slab, 5 runs (52 to 148 atoms): 76 to 663 s each on 16 vCPUs (AMD EPYC).", "r²SCAN+rVV10 levels of a slab (148 atoms): 367 s on 16 vCPUs (Intel Xeon)."]}